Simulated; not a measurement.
{"property": "binding of a point defect to a dislocation", "host": "BAs", "host_structure": "zinc-blende", "dislocation": "90° Shockley partial", "burgers_vector": "1/6⟨112⟩, 1.95 Å long", "line": "⟨110⟩", "glide_plane": "{111}", "core": "As core", "form": "glide set, with the double-period reconstruction", "defect": "interstitial Zn", "series": ["Interstitials at the 90° Shockley partial (As core; double period) in BAs, by defect", "Interstitial Zn at the dislocations of BAs, by dislocation"], "definition": "The defect's energy in the perfect crystal less that at its best place found at the core, each over the same cell without it, so that a positive value means attraction. The defect is defined by the atoms added and removed, and may take any shape. The main value has the Fermi level 15% of the way up each method's own gap, which is about as near to the middle as the clean cores stay neutral in both r²SCAN and HSE06, and on each side the charge that HSE06 makes stable there, among those found. The cores' own bands keep their filling.", "cell": "A periodic cell of 576 atoms, 13.5 Å long along the line, has two straight dislocations of opposite sign, joined by a ribbon of intrinsic stacking fault. Each lies 17 Å from the nearest other, and the cell was strained to cancel its mean stress, except along the line. The two cores are chemically unlike, and can carry opposite charges, which shifts each one's electrostatic potential. One dislocation takes the defect.", "method": "Plane-wave PAW DFT in our DFT code, at 0 K, with no vibrations or spin–orbit coupling. Every run has a cutoff of 330 eV (the middle of its fade, and below the program's default for many elements), with our DFT code's larger frozen core for As, and Gaussian smearing of 0.01 eV. r²SCAN relaxed the structures, at its own lattice. The values in HSE06 and a dielectric-dependent r²SCAN hybrid (10.7% exact exchange, which is 1/ε∞ in r²SCAN) are single points on those. Each supercell's energy follows our DFT code's search for lower electronic states, magnetic ones included. The reference is a perfect supercell of 576 atoms with the same length along the line. Forces are under 0.02 eV/Å, at the k-point (¼, ¼, ¼). Charged cells have Kumagai and Oba's correction, with r²SCAN's static permittivity (a mean of 9.4), and the two cells are aligned by the potential at the atoms farthest from the cores. A charge counts only where our own test finds its carriers bound to the defect, and not spread through the cell or along a core. A carrier that only a hybrid's own relaxation would trap is missed.", "search": "At the core the learned potential PET-MAD made 96 relaxations, from unlike hollows and other places and from random leaps. At each charge of the main search another learned potential relaxed 76 starts. In 120 more in all, the interstitial had changed places with a near atom. DFT relaxed 25 structures: the lowest of those, and at other charges its own lowest and some with a bond opened. The perfect crystal was searched likewise, with 18 in DFT.", "known_errors": "This kind of calculation missed its small check against measurements. In Si, r²SCAN binds neutral O 44% and neutral B 90% more strongly than measured, and neutral Au 53% more weakly, though measurements average over sites. A weaker check of sites, mostly against images of nitride alloys, passed with 9 of 10: in eight cases in GaN, AlN and diamond (four from one experiment) r²SCAN puts the solute on the observed side of the core, as its size alone would, and in GaN it picks the dislocation that gathers more Al, but not the one that gathers more Mg. Binding energies in other hosts, and the charge levels, are unchecked. In 15 repeats, a cell with 1.8 times the atoms changed r²SCAN's binding by 0.025 eV (3%) on average, and by up to 0.08 eV (20%) for a charged dopant in GaAs. In 5, a longer line changed it by 0.016 eV (1%) on average. In 29 random cases, two searches from different seeds, one twice as wide and neither with exchanges of atoms, gave main values within 0.05 eV in 25. For a vacancy and an interstitial in SiC they differed by 0.6 and 0.7 eV (19 and 66%). In 6 cases the energy at some charge differed by over 0.1 eV, so the other charges and the levels are less sure. On 67 bindings in 14 semiconductors, r²SCAN in VASP differed by 0.024 eV (2%) on average, and at most by 0.18 eV (43%), for Cu in InP. That leaves out five in which VASP ended in another spin state, and those in which it gave no value. In 58 tests of r²SCAN, PBEsol and RPBE on small cells, these settings gave forces within 0.5% of those at 600 eV with the default cores.", "doubts": ["A charged defect's binding here includes the electrostatic potential of a charged line, which depends on the distance to the other core, and in a real crystal on its screening."], "charge": {"at_the_core": -2, "in_the_perfect_crystal": 2}, "binding_energy_eV": {"r²SCAN": 3.17, "HSE06": 2.25, "dielectric-dependent r²SCAN hybrid": 2.52}, "agreement": "All find attraction. They span 0.92 eV, or 35% of their mean size.", "by_charge": {"+2": {"r²SCAN at the core": "leaves holes in a band", "r²SCAN in the perfect crystal": "4 B + 6 As at 2.15–2.52 Å, 0.0 μB"}, "+1": {"r²SCAN at the core": "leaves holes in a band", "r²SCAN in the perfect crystal": "4 B + 6 As at 2.13–2.52 Å, 1.0 μB"}, "0": {"r²SCAN at the core": "1 B + 2 As at 2.00–2.31 Å, 0.0 μB, and metastable, as freeing carriers to a band gains 0.74 eV", "r²SCAN in the perfect crystal": "4 As at 2.26–2.29 Å, 0.0 μB"}, "−1": {"r²SCAN at the core": "1 B + 2 As at 1.97–2.32 Å, 1.0 μB, and metastable, as freeing carriers to a band gains 1.11 eV", "r²SCAN in the perfect crystal": "4 As at 2.27–2.28 Å, 1.0 μB"}, "−2": {"r²SCAN at the core": "4 As at 2.30–2.37 Å, 0.0 μB", "r²SCAN in the perfect crystal": "4 As at 2.27–2.29 Å, 0.0 μB", "binding_eV": {"r²SCAN": 5.95, "HSE06": 6.1}}, "−3": {"r²SCAN at the core": "4 As at 2.30–2.36 Å, 1.0 μB, but not stable while the clean core is neutral, so the core itself may hold these carriers", "r²SCAN in the perfect crystal": "not calculated"}}, "charge_levels": {"about": "Transitions between the charges that count, in eV above the perfect crystal's valence edge, so with no shallow, hydrogen-like ones. HSE06 has only the charges that r²SCAN makes stable, or nearly so, in or near its gap, at the core or in the crystal. The core's are given only within the window in which the clean core stays neutral, as judged by the clean array's bands and by opening a bond to trap two carriers. Here it's narrowed by a deeper trap, which separate runs found by relaxing a guest's charged form without the guest.", "r²SCAN": {"crystal's_gap": 1.4, "in_the_perfect_crystal": {"+2/0": 0.75, "0/−1": 1.0, "−1/−2": 1.11}, "window": [0.11, 0.23], "at_the_core": "none found", "binding_eV_with_the_Fermi_level_at_the_window's_ends": [2.77, 3.25]}, "HSE06": {"crystal's_gap": 1.84, "in_the_perfect_crystal": {"+2/0": 1.13, "0/−1": 1.31, "−1/−2": 1.39}, "window": [0.13, 0.6], "at_the_core": "none found", "binding_eV_with_the_Fermi_level_at_the_window's_ends": [1.67, 3.55]}}, "structures_in_r²SCAN": {"about": "Of the main states. Atoms are given in Å from the guest, with z along the line, and at the core y normal to {111}. The crystal's nearest neighbours are 2.07 Å apart. An interstitial's clean site is the six nearest atoms of the clean cell. A Löwdin charge depends on its basis, and suits only a comparison of the two places.", "clean_core": {"period_ang": 6.77, "in_6.77_ang_of_line": {"rings_of_3_4_5_or_7_atoms": {"5": 4, "7": 8}, "atoms_without_their_four_usual_neighbours": {"As bonded to 1 As and 3 B": 4}}, "shortest_and_longest_bonds_ang": {"B–As": [2.02, 2.24], "As–As": [2.54, 2.55]}, "least_and_greatest_bond_angle_deg": [94, 134]}, "at_the_core": {"ang_from_the_core's_middle": 2.7, "side": "away from the extra half-plane (stretched)", "clean_site's_Voronoi_volume_percent_over_the_crystal's": 6.2, "electron's_potential_energy_at_the_clean_site_over_the_far_atoms'_eV": -0.55, "nearest_atoms": "4 As at 2.30–2.37 Å", "host_atoms_that_moved_over_0.3_bonds": 2, "Lowdin_charge_e": 1.27, "moment_added_to_the_cell_muB": 0.0, "charge_correction_eV": 0.35, "atoms": ["Zn 0.00 0.00 0.00", "As 1.06 -0.66 -1.93", "As -2.26 -0.61 -0.11", "As 0.08 2.35 -0.08", "As 1.31 -0.67 1.86", "B 0.45 -2.90 1.30", "B 0.40 -2.66 -1.95", "B 0.04 0.10 3.34", "B -3.10 0.18 1.59", "B -0.93 3.00 1.59", "B 0.07 0.11 -3.54", "B -3.07 0.16 -1.83", "B -0.91 2.97 -1.80", "B 3.23 0.14 1.61", "B -2.48 -2.64 -0.14", "B 2.08 2.98 -0.12", "B 3.13 0.04 -1.85", "As 1.29 -3.47 -0.37"]}, "in_the_perfect_crystal": {"nearest_atoms": "4 B + 6 As at 2.15–2.52 Å", "host_atoms_that_moved_over_0.3_bonds": 0, "Lowdin_charge_e": 1.57, "moment_added_to_the_cell_muB": 0.0, "charge_correction_eV": 0.36, "atoms": ["Zn 0.00 0.00 0.00", "B 1.02 -0.72 1.75", "B 1.01 -0.72 -1.76", "B 0.00 2.15 0.00", "B -2.03 -0.72 0.00", "As 1.03 1.45 1.78", "As -1.03 -1.45 1.78", "As 1.03 1.45 -1.78", "As -2.06 1.45 0.00", "As -1.03 -1.45 -1.78", "As 2.06 -1.45 0.00"]}}, "run_times": ["r²SCAN relaxation of the host alone in the dipole's cell, with a search for lower electronic states, in our DFT code (576 atoms): 20 s on one H100.", "a search of a defect's sites and shapes, with the learned potential PET-MAD, 2 runs (576 atoms): 337 to 749 s each on 16 vCPUs (AMD EPYC, AMD EPYC 9755).", "r²SCAN relaxation of the defect in the dipole's cell, with a search for lower electronic states, in our DFT code, 25 runs (577 atoms): 23 to 64 s each on one H100.", "relaxations with a learned potential, and not DFT, 17 runs (577 atoms): 5 to 23 s each on one shared H100.", "r²SCAN relaxation of the host after the guest has left, in the dipole's cell, with a search for lower electronic states, in our DFT code, 6 runs (576 atoms): 25 to 76 s each on one H100.", "HSE06 single point of the defect in the dipole's cell, with a search for lower electronic states, in our DFT code, 3 runs (577 atoms): 35 to 45 s each on one H100.", "HSE06 single point of the host alone in the dipole's cell, with a search for lower electronic states, in our DFT code (576 atoms): 34 s on one H100.", "r²SCAN relaxation of carriers that the clean core traps, in the dipole's cell, with a search for lower electronic states, in our DFT code, 2 runs (576 atoms): 22 s each on one H100.", "HSE06 single point of carriers that the clean core traps, in the dipole's cell, with a search for lower electronic states, in our DFT code (576 atoms): 34 s on one H100.", "dielectric-dependent r²SCAN hybrid single point of the defect in the dipole's cell, with a search for lower electronic states, in our DFT code (577 atoms): 57 s on one H100.", "dielectric-dependent r²SCAN hybrid single point of the host alone in the dipole's cell, with a search for lower electronic states, in our DFT code (576 atoms): 42 s on one H100.", "r²SCAN relaxation of the host alone in the perfect supercell, with a search for lower electronic states, in our DFT code (576 atoms): 20 s on one H100.", "r²SCAN relaxation of the defect in the perfect supercell, with a search for lower electronic states, in our DFT code, 18 runs (577 atoms): 21 to 52 s each on one H100.", "HSE06 single point of the defect in the perfect supercell, with a search for lower electronic states, in our DFT code, 5 runs (577 atoms): 36 to 44 s each on one H100.", "HSE06 single point of the host alone in the perfect supercell, with a search for lower electronic states, in our DFT code (576 atoms): 38 s on one H100.", "dielectric-dependent r²SCAN hybrid single point of the defect in the perfect supercell, with a search for lower electronic states, in our DFT code (577 atoms): 48 s on one H100.", "dielectric-dependent r²SCAN hybrid single point of the host alone in the perfect supercell, with a search for lower electronic states, in our DFT code (576 atoms): 47 s on one H100."]}